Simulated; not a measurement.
{"formula": "SrMgAu4Sn2", "space_group": "R-3m", "property": "Bader charges", "method": {"name": "r²SCAN, with Bader's analysis of the density", "program": "our DFT code", "known_error": "In our tests on over 100 crystals, our DFT code's and VASP's mean charges of an element differed by 0.01 e in the median, and by about 0.3 e at most, in perchlorates, where our DFT code's match a calculation with all the electrons."}, "notes": ["Sites are numbered by element in the order of the structure's list, and are given only where an element's atoms differ by 0.05 e or more.", "A Bader charge is not an oxidation state: in a salt it's usually smaller, and in an alloy it also counts how the atoms share the space.", "Our own script averages the atoms' charges, and gives any maximum of the density on a bond between two like atoms of a non-metal or metalloid to those atoms.", "Electrons between the atoms, as in an electride, count as an atom's unless the density has a maximum there.", "The values leave out spin–orbit coupling."], "structure": {"cell": {"a": 4.726, "c": 27.852}, "sites": [["Sr", "3a", 0, 0, 0], ["Mg", "3b", 0, 0, 0.5], ["Au", "6c", 0, 0, 0.1446], ["Au", "6c", 0, 0, 0.4003], ["Sn", "6c", 0, 0, 0.2467]], "relaxed_in": "r²SCAN", "starting_structure": "a calculated one from the Alexandria database"}, "values": {"mean_charges_e": {"Sr": 1.45, "Mg": 1.64, "Au": -1.0, "Sn": 0.45}, "charges_of_unlike_sites_e": {"Au1": -0.88, "Au2": -1.11}, "mean_basin_volumes_Å3": {"Sr": 19.4, "Mg": 5.6, "Au": 27.2, "Sn": 22.8}}, "ground_state": {"method": "r²SCAN", "program": "our DFT code", "energy_above_hull_meV_per_atom": 66, "magnetic_order": "none"}, "run_times": {"this_property": ["Our DFT code, r²SCAN single point with Bader charges (8 atoms, 578 k-points): 27 s on 4 vCPUs (AMD EPYC)."]}}